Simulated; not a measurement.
{"formula": "C16H12N8Zn", "space_group": "C2/c", "property": "spin–orbit splittings at the band edges", "method": {"name": "r²SCAN with spin–orbit coupling", "program": "dft", "known_error": "In our tests on 11 semiconductors with no atom heavier than tellurium, r²SCAN's split-off energies were typically 5% under the measured ones (in Carrier and Wei, arXiv:cond-mat/0403409), while its gaps are usually too narrow, and its spin splittings have had only one test against measurement (Sakano et al., arXiv:1205.3005)."}, "notes": ["The bands, and so the gap, were made self-consistent with spin–orbit coupling, with no atom moved.", "The crystal has an inversion, which with time reversal keeps every level twofold, so no band's spins are split.", "Coordinates of k are in the reciprocal axes of the conventional cell.", "The remaining notes are on the crystal's structure and ground state.", "The gap in r²SCAN+rVV10 is typically 20 to 30% too narrow, by our tests."], "caution": "The crystal's structure or ground state is in some doubt; see the notes after the results.", "values": {"r²SCAN_gap_without_the_coupling_eV": 3.88, "r²SCAN_gap_with_the_coupling_eV": 3.88, "valence_top_at": "zone-boundary point k = (0.5, 0.5, −0.5)", "conduction_bottom_at": "near k = (0, 0.4, 0)", "valence_spin_splitting_meV": 0, "valence_spin_splitting_coefficient_α_eV_Å": 0, "conduction_spin_splitting_meV": 0, "conduction_spin_splitting_coefficient_α_eV_Å": 0}, "structure": {"cell": {"a": 15.065, "b": 9.754, "c": 12.671, "beta": 118.46}, "sites": [["Zn", "4c", 0.25, 0.25, 0], ["C", "8f", 0.0392, 0.1646, 0.9513], ["C", "8f", 0.0575, 0.1693, 0.2725], ["C", "8f", 0.109, 0.2996, 0.334], ["C", "8f", 0.1013, 0.3533, 0.4314], ["C", "8f", 0.1095, 0.1479, 0.721], ["C", "8f", 0.1463, 0.4778, 0.4798], ["C", "8f", 0.1649, 0.3742, 0.2925], ["C", "8f", 0.2076, 0.4982, 0.3457], ["N", "8f", 0.0459, 0.1054, 0.6148], ["N", "8f", 0.1173, 0.2124, 1.0188], ["N", "8f", 0.1726, 0.1749, 0.8176], ["N", "8f", 0.1975, 0.4494, 0.937], ["H", "8f", 0.0727, 0.151, 0.1977], ["H", "8f", 0.0593, 0.3, 0.4684], ["H", "8f", 0.09, 0.0829, 0.3345], ["H", "8f", 0.1403, 0.4764, 0.0541], ["H", "8f", 0.1744, 0.336, 0.2182], ["H", "8f", 0.2506, 0.4405, 0.8147]], "relaxed_in": "r²SCAN+rVV10", "starting_structure": "a measured one from the Crystallography Open Database"}, "ground_state": {"method": "r²SCAN+rVV10", "program": "dft", "energy_above_hull_meV_per_atom": 239, "magnetic_order": "none"}, "notes_on_the_results": {"notes": ["Without the coupling, the valence edge at the zone-boundary point k = (0.5, 0.5, −0.5) has three levels within 200 meV. With it, the second pair of levels there lies 120 meV lower than the first, and the third 200 meV lower. The closest fit to one threefold level has a split-off energy of 14 meV. That doesn't count as a value, since unrelated levels can fit so small an energy by chance.", "Without the coupling, the conduction edge isn't a threefold level that lies clear of the other bands, so it gets no split-off energy.", "The remaining notes are on the crystal's structure and ground state.", "Its volume ends 5% smaller and its cell's a ends 9% shorter than in the measured structure from which it began. The calculation leaves out thermal and zero-point expansion."]}, "run_times": {"this_property": ["r²SCAN single point, 2 runs (74 atoms): 10 s (15 k-points) and 14 s (60 k-points) on 16 vCPUs (AMD EPYC).", "r²SCAN single point with band energies, 2 runs (74 atoms, 15 k-points): 27 s (bands at 50 k-points) and 34 s (bands at 60 k-points) on 16 vCPUs.", "r²SCAN+SOC single point with band energies (74 atoms, 15 k-points, with a search for the band edges over many further k-points): 37 s on 16 vCPUs (AMD EPYC).", "Together these used 33 vCPU-minutes."]}}